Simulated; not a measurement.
{"formula": "C11H12N4", "space_group": "C2/c", "property": "relaxed structure and formation energy", "method": {"name": "r²SCAN+rVV10", "program": "dft", "known_error": "On molecular and organic crystals with hydrogen in our tests, none with a Hubbard U, it put 14 formation energies 0.1 eV per atom below their measured enthalpies, and made volumes 5% too small, on average. Its competing phases and elements may have used any of our builds. Put on one zero, their energies agreed within 0.13 meV per atom in nine of ten, but about one magnetic run in fifty ended in another state."}, "notes": ["The hull is built from a list of measured and predicted phases of these elements, in the same method. Most of those were relaxed by a learned potential and then loosely by DFT, which in a few left the potential's cell as it was.", "The formation energy leaves out zero-point energy, which matters with so much hydrogen.", "The cohesive energy is relative to free atoms, and not to free molecules.", "An organic compound can lie far above the hull and still keep, since its bonds change only over high barriers.", "The groups are judged by their atoms' distances, and leave out bonds to metals.", "A label such as C1 counts that element's sites, in the structure's order.", "The formation energy is relative to graphite, H₂ molecules and N₂ molecules.", "Our list of phases has no other structure of this formula, so none was compared.", "In a crystal of molecules, the gap in r²SCAN+rVV10 was typically 35 to 45% narrower than by G₀W₀ in our tests."], "structure": {"cell": {"a": 15.076, "b": 8.213, "c": 7.919, "beta": 90.35}, "sites": [["C", "4e", 0, 0.0091, 0.25], ["C", "8f", 0.0622, 0.2491, 0.8517], ["C", "8f", 0.0676, 0.2678, 0.3126], ["C", "8f", 0.0708, 0.0998, 0.3191], ["C", "8f", 0.1476, 0.2934, 0.755], ["C", "8f", 0.2065, 0.3853, 0.8639], ["H", "8f", 0.0301, 0.3622, 0.8903], ["H", "8f", 0.0793, 0.1808, 0.9654], ["H", "8f", 0.1238, 0.3364, 0.3611], ["H", "8f", 0.1287, 0.0421, 0.3737], ["H", "8f", 0.1316, 0.3694, 0.6456], ["H", "8f", 0.1819, 0.1845, 0.7098], ["N", "4e", 0, 0.3556, 0.25], ["N", "4e", 0, 0.8427, 0.25], ["N", "8f", 0.2493, 0.4604, 0.957]], "relaxed_in": "r²SCAN+rVV10", "before_relaxation": {"source": "a measured one from the Crystallography Open Database", "space_group": "C2/c", "cell": {"a": 15.355, "b": 8.321, "c": 8.264, "beta": 92.12}, "sites": [["C", "4e", 0, 0.0019, 0.25], ["C", "8f", 0.0622, 0.2541, 0.8487], ["C", "8f", 0.065, 0.2556, 0.3145], ["C", "8f", 0.0685, 0.091, 0.32], ["C", "8f", 0.1443, 0.2964, 0.7594], ["C", "8f", 0.2035, 0.3899, 0.8636], ["H", "8f", 0.0348, 0.3524, 0.8839], ["H", "8f", 0.0784, 0.192, 0.9444], ["H", "8f", 0.1124, 0.3113, 0.36], ["H", "8f", 0.116, 0.0393, 0.3699], ["H", "8f", 0.1286, 0.3579, 0.6629], ["H", "8f", 0.173, 0.1987, 0.7261], ["N", "4e", 0, 0.3425, 0.25], ["N", "4e", 0, 0.8369, 0.25], ["N", "8f", 0.2468, 0.4644, 0.9483]]}}, "values": {"formation_energy_eV_per_atom": 0.012, "energy_above_hull_meV_per_atom": 228, "cohesive_energy_eV_per_atom": 4.88, "band_gap_eV": 3.79, "gap_is_direct": false, "least_direct_gap_eV": 3.88, "density_g_per_cm3": 1.36, "volume_Å3_per_atom": 9.08, "magnetic_order": "none", "covalent_groups_of_non_metals_per_formula_unit": {"C11H12N4": 1}, "dimensions_of_bonding": 0, "is_polar": false, "nearest_neighbours_Å": {"C–H": 1.08, "C–N": 1.16}, "neighbours": {"C1": "1 N at 1.37 Å and 2 C at 1.41 Å", "C2": "2 H at 1.09 Å (108° apart), 1 N at 1.44 Å and 1 C at 1.55 Å (N–C–C 113°)", "C3": "1 H at 1.09 Å, 1 N at 1.34 Å and 1 C at 1.38 Å (N–C–C 125°)", "C4": "1 H at 1.08 Å and 2 C at 1.38 and 1.41 Å (C–C–C 119°)", "C5": "2 H at 1.09 Å (108° apart) and 2 C at 1.45 and 1.55 Å (C–C–C 110°)", "C6": "1 N at 1.16 Å and 1 C at 1.45 Å (N–C–C 176°)", "H1, H2, H3, H4, H5 and H6": "1 C at 1.08 to 1.09 Å", "N1": "2 C at 1.34 Å (115° apart)", "N2": "3 C (1 at 1.37 and 2 at 1.44 Å)", "N3": "1 C at 1.16 Å"}, "lowest_mixture_of_other_formulas": [{"formula": "NH3", "space_group": "P2_13", "share_of_atoms": 0.593, "formation_energy_eV_per_atom": -0.365, "structure_is_from": "the Materials Project"}, {"formula": "C", "share_of_atoms": 0.407}], "energy_above_that_mixture_meV_per_atom": 228}, "measured": ["Measured at an unlisted temperature: a = 15.355 Å, b = 8.321 Å, c = 8.264 Å and β = 92.12° (Acta Crystallographica C, 2003; COD 2013490). The relaxed volume is 7.1% smaller. In the measured cell, the relaxed fractional coordinates put every atom but H within 0.11 Å of its measured place, and every H within 0.28 Å. A measured place of H is often rough, above all where it was found with X-rays, which hardly see H and put it too near the atom that it is bonded to. One C atom's nearest N in the measured crystal lies at 1.13 Å, and in the relaxed one those two lie 1.16 Å apart. Either the calculation or the measurement may be at fault, since published coordinates are often much less sure than the cell."], "notes_on_the_results": {"notes": ["DFT reaches this structure both by itself and after a learned potential has taken the relaxation's first steps. No distortion of lower symmetry was looked for, except any that an order of spins or orbitals brings, so the crystal may be unstable against one.", "Its volume ends 7% smaller than in the measured structure from which it began. The calculation leaves out thermal and zero-point expansion.", "The strongest bonds, judged by their lengths, form separate C₁₁H₁₂N₄ groups, and the shortest contact between those is H–H at 2.27 Å. Between atoms other than H it is C–N at 3.24 Å.", "No moments survive from a start with parallel spins.", "The band gap is indirect, from Γ to a point near k = (0.44, 0.47, −0.38). The least direct gap lies at Γ. Here k is in the reciprocal axes of the conventional cell."]}, "run_times": {"relaxation_and_ground_state": ["The learned potential PET-MAD, first guess at the structure, which DFT may not use (54 atoms): 27 s on 4 vCPUs (Intel Xeon).", "r²SCAN+rVV10 single point, 2 runs (54 atoms, 18 k-points, spin-polarised): 8 to 10 s each on 16 vCPUs (Intel Xeon).", "r²SCAN+rVV10 relaxation, 4 runs (54 atoms): from 11 s (18 k-points, 9 steps) to 27 s (90 k-points, 2 steps) on 16 vCPUs (Intel Xeon), summing to 76 s.", "r²SCAN+rVV10 single point with band energies, 2 runs (54 atoms, 24 k-points): 10 s (bands at 20 k-points) and 23 s (bands at 66 k-points) on 16 vCPUs (Intel Xeon).", "Together these used 36 vCPU-minutes."]}}